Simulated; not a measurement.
{"formula": "CsNaAgF6", "space_group": "C2", "property": "Bader charges", "method": {"name": "r²SCAN, with Bader's analysis of the density", "program": "our DFT code", "known_error": "In our tests on over 100 crystals, our DFT code's and VASP's mean charges of an element differed by 0.01 e in the median, and by about 0.3 e at most, in perchlorates, where our DFT code's match a calculation with all the electrons."}, "notes": ["Sites are numbered by element in the order of the structure's list, and are given only where an element's atoms differ by 0.05 e or more.", "A Bader charge is not an oxidation state: in a salt it's usually smaller, and in an alloy it also counts how the atoms share the space.", "Our own script averages the atoms' charges, and gives any maximum of the density on a bond between two like atoms of a non-metal or metalloid to those atoms.", "The remaining notes are on the crystal's structure and ground state.", "r²SCAN can choose the wrong magnetic order, or give one to a crystal that really has none."], "caution": "The crystal's structure or ground state is in some doubt; see the notes after the results.", "values": {"mean_charges_e": {"Cs": 0.96, "Na": 0.91, "Ag": 1.78, "F": -0.61}, "charges_of_unlike_sites_e": {"F1": -0.58, "F2": -0.58, "F3": -0.66}, "mean_basin_volumes_Å3": {"Cs": 37.2, "Na": 8.4, "Ag": 11.1, "F": 17.4}}, "structure": {"cell": {"a": 5.901, "b": 9.648, "c": 6.382, "beta": 91.42}, "sites": [["Cs", "2a", 0, 0, 0], ["Na", "2b", 0, 0.6747, 0.5], ["Ag", "2b", 0, 0.3303, 0.5], ["F", "4c", 0.1387, 0.4751, 0.6662], ["F", "4c", 0.1563, 0.1918, 0.6668], ["F", "4c", 0.2212, 0.8169, 0.6976]], "relaxed_in": "r²SCAN", "starting_structure": "a calculated one from the Alexandria database"}, "ground_state": {"method": "r²SCAN", "program": "our DFT code", "energy_above_hull_meV_per_atom": 31, "magnetic_order": "ferromagnetic", "kind_of_order_is_decided_in_this_method": false}, "repeats": [{"of": "Bader's analysis", "report": ["The program critic2 divided VASP's r²SCAN density of our DFT code's structure among the atoms by Bader's method.", "Bader charges, in e, as each element's mean: Cs +0.96, Na +0.90, Ag +1.77 and F −0.61.", "Where an element's atoms differ, their charges by site are: F1 −0.58, F2 −0.58 and F3 −0.66."]}], "notes_on_the_results": {"notes": ["The basins leave out 11% of the cell, where the density is under 0.001 electrons per bohr³.", "The remaining notes are on the crystal's structure and ground state.", "The magnetic order is undecided, since the lowest states are too close to rank with confidence.", "The gap depends on the order: in r²SCAN and on the same k-points, another state, with opposed spins and no net moment, has a gap that is 0.06 eV wider.", "Without a U, the gap in r²SCAN of a compound with moments on an open d shell can be several times too narrow."]}, "run_times": {"this_property": ["Our DFT code, r²SCAN single point with Bader charges (9 atoms, 240 k-points, spin-polarised): 28 s on 16 vCPUs (Intel Xeon)."]}}